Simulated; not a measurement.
{"formula": "La4VOSe6", "space_group": "P6_3mc", "property": "electric field gradients and quadrupole couplings", "method": {"name": "r²SCAN", "program": "dft", "known_error": "In our tests on 74 crystals, none a known magnet or with a U, 83 quadrupole couplings lay typically 10% from the measured ones, but small ones can be far off, and in four salts with nearly degenerate d orbitals Fe's Mössbauer splittings were mostly 1.6 to 3 times too large."}, "notes": ["The gradients are for atoms at rest. Vzz is the tensor's principal value of largest size. A coupling is the size of eQVzz/h, for the isotope's tabulated quadrupole moment Q (Stone, IAEA, INDC(NDS)-0833, 2021). A site's number counts its element's sites in the structure's order.", "The gradients are those of the magnetic state, whose order, uneven filling of the orbitals or slight distortion can give a site a gradient or an asymmetry that the structure's symmetry forbids. Where it makes a site's atoms differ, the largest is given. An NQR line leaves out the hyperfine field of that order, which would split it.", "The remaining notes are on the crystal's structure and ground state.", "r²SCAN can choose the wrong magnetic order, or give one to a crystal that really has none."], "caution": "The crystal's structure or ground state is in some doubt; see the notes after the results.", "values": {"sites": {"La1": {"Vzz_1e21_V_per_m2": -21.5, "asymmetry": 0.0, "isotope": "139La", "quadrupole_coupling_size_MHz": 107, "highest_NQR_line_MHz": 23.0}, "La2": {"Vzz_1e21_V_per_m2": -13.5, "asymmetry": 0.32, "isotope": "139La", "quadrupole_coupling_size_MHz": 67.1, "highest_NQR_line_MHz": 14.2}, "V": {"Vzz_1e21_V_per_m2": -0.45, "asymmetry": 0.08, "Vzz_axis": "along c", "isotope": "51V", "quadrupole_coupling_size_MHz": 0.566, "highest_NQR_line_MHz": 0.121}, "O": {"Vzz_1e21_V_per_m2": 0.7, "asymmetry": 0.05, "isotope": "17O", "quadrupole_coupling_size_MHz": 0.431, "highest_NQR_line_MHz": 0.129}, "Se1": {"Vzz_1e21_V_per_m2": -9.12, "asymmetry": 0.26}, "Se2": {"Vzz_1e21_V_per_m2": 3.59, "asymmetry": 0.58}}}, "structure": {"cell": {"a": 9.794, "c": 7.067}, "sites": [["La", "2b", "1/3", "2/3", 0], ["La", "6c", 0.1992, 0.8008, 0.4525], ["V", "2a", 0, 0, 0.3021], ["O", "2b", "1/3", "2/3", 0.335], ["Se", "6c", 0.1207, 0.8793, 0.0565], ["Se", "6c", 0.4704, 0.5296, 0.739]], "relaxed_in": "r²SCAN", "starting_structure": "a guess, made by putting other elements into another crystal's structure, and relaxing or resizing it with learned potentials"}, "ground_state": {"method": "r²SCAN", "program": "dft", "energy_above_hull_meV_per_atom": 0, "magnetic_order": "antiferromagnetic"}, "notes_on_the_results": {"notes": ["Among the atoms of V, Vzz lies along 2 different directions.", "By Löwdin's projections, V's d orbitals hold 3.76 electrons, and dxy + dx²−y² − (dxz + dyz)/2 − dz² is +0.01, with z along the axis of Vzz. These counts move charge from anions to cations, so they compare only between sites with like neighbours, and to about 0.03 electron. A positive imbalance makes Vzz more positive, but uneven p orbitals, which aren't counted, often outweigh it.", "The remaining notes are on the crystal's structure and ground state.", "Without a U, the gap in r²SCAN of a compound with moments on an open d shell can be several times too narrow."]}, "run_times": {"this_property": ["r²SCAN single point with electric field gradients (48 atoms, 36 k-points, spin-polarised): 4.2 min on 16 vCPUs (AMD EPYC).", "r²SCAN single point (48 atoms, 36 k-points, spin-polarised): 6.4 min on 16 vCPUs (AMD EPYC).", "Together these used 2.8 vCPU-hours."]}}